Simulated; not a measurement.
{"formula": "K2InCl5·H2O", "space_group": "Pnma", "property": "infrared spectrum", "method": {"name": "r²SCAN, from the harmonic vibrations at Γ and the Born charges", "program": "dft", "known_error": "In our tests of r²SCAN on 200 measured infrared and Raman lines of 41 crystals, half of the frequencies were within 1.6% and nine in ten within 7%, soft ones worst, but no intensity was compared with a measurement."}, "notes": ["By symmetry, the optical modes are 19Ag + 14B1g + 19B2g + 14B3g, seen in Raman spectra alone; 18B1u + 13B2u + 18B3u, seen in infrared spectra alone; and 14Au, seen in neither.", "Only a few kinds of bond are examined in naming a mode's motion, so it may also stretch others.", "The lines are at their harmonic, transverse frequencies, and a negative one is imaginary. Stability away from Γ wasn't calculated. Intensities are areas, averaged over directions and for a mole of the formula as it's written. A relative one has the largest as 100, and is null where symmetry forbids the line. Brackets give the direction of the field that is absorbed. Only the main shares of the kinetic energy are given.", "Harmonic stretches of bonds to H lie several per cent above the real ones.", "The remaining notes are on the crystal's structure and ground state.", "The gap in r²SCAN is typically 20 to 30% too narrow, by our tests."], "caution": "Some of these results are doubtful; see the notes after them.", "structure": {"cell": {"a": 14.017, "b": 9.55, "c": 7.54}, "sites": [["K", "8d", 0.1522, 0.002, 0.1205], ["In", "4c", 0.3906, 0.25, 0.1911], ["O", "4c", 0.0223, 0.25, 0.4655], ["H", "8d", 0.0424, 0.1677, 0.5333], ["Cl", "4c", 0.2439, 0.25, 0.3782], ["Cl", "4c", 0.2935, 0.25, 0.9108], ["Cl", "4c", 0.4939, 0.25, 0.4662], ["Cl", "8d", 0.1033, 0.4876, 0.6945]], "relaxed_in": "r²SCAN", "starting_structure": "a measured one from the Crystallography Open Database"}, "values": {"infrared_active_lines": 49, "strongest_line_cm-1": 3468, "its_intensity_km_per_mol": 2718, "total_intensity_km_per_mol": 5704, "highest_polar_longitudinal_frequency_cm-1": 3498, "lines": [{"frequency_cm-1": -12, "symmetry": "B1g", "relative_intensity": null, "raman_active": true, "kinetic_energy": "Cl 89%"}, {"frequency_cm-1": 22, "symmetry": "B3g", "relative_intensity": null, "raman_active": true, "kinetic_energy": "Cl 80%, K 20%"}, {"frequency_cm-1": 38, "symmetry": "Ag", "relative_intensity": null, "raman_active": true, "kinetic_energy": "Cl 48%, K 29%, In 23%"}, {"frequency_cm-1": 39, "symmetry": "B3u (∥ a)", "relative_intensity": 0, "raman_active": false, "kinetic_energy": "Cl 46%, In 40%"}, {"frequency_cm-1": 39, "symmetry": "Au", "relative_intensity": null, "raman_active": false, "kinetic_energy": "Cl 55%, In 33%"}, {"frequency_cm-1": 41, "symmetry": "Au", "relative_intensity": null, "raman_active": false, "kinetic_energy": "Cl 74%, K 18%"}, {"frequency_cm-1": 46, "symmetry": "B2g", "relative_intensity": null, "raman_active": true, "kinetic_energy": "Cl 52%, In 22%, K 20%"}, {"frequency_cm-1": 49, "symmetry": "B3g", "relative_intensity": null, "raman_active": true, "kinetic_energy": "Cl 39%, K 34%, In 26%"}, {"frequency_cm-1": 50, "symmetry": "Ag", "relative_intensity": null, "raman_active": true, "kinetic_energy": "Cl 46%, In 35%"}, {"frequency_cm-1": 51, "symmetry": "B1u (∥ c)", "relative_intensity": 0, "raman_active": false, "kinetic_energy": "Cl 71%"}, {"frequency_cm-1": 52, "symmetry": "B3u (∥ a)", "relative_intensity": 2, "raman_active": false, "kinetic_energy": "K 48%, Cl 47%"}, {"frequency_cm-1": 52, "symmetry": "B2g", "relative_intensity": null, "raman_active": true, "kinetic_energy": "Cl 76%"}, {"frequency_cm-1": 53, "symmetry": "B2u (∥ b)", "relative_intensity": 0, "raman_active": false, "kinetic_energy": "K 67%, Cl 33%"}, {"frequency_cm-1": 56, "symmetry": "Au", "relative_intensity": null, "raman_active": false, "kinetic_energy": "K 84%"}, {"frequency_cm-1": 58, "symmetry": "B2u (∥ b)", "relative_intensity": 0, "raman_active": false, "kinetic_energy": "Cl 65%, K 33%"}, {"frequency_cm-1": 58, "symmetry": "B1g", "relative_intensity": null, "raman_active": true, "kinetic_energy": "K 89%"}, {"frequency_cm-1": 59, "symmetry": "B1u (∥ c)", "relative_intensity": 0, "raman_active": false, "kinetic_energy": "Cl 53%, In 28%"}, {"frequency_cm-1": 62, "symmetry": "B3g", "relative_intensity": null, "raman_active": true, "kinetic_energy": "Cl 75%, K 19%"}, {"frequency_cm-1": 64, "symmetry": "Ag", "relative_intensity": null, "raman_active": true, "kinetic_energy": "K 66%, Cl 26%"}, {"frequency_cm-1": 65, "symmetry": "B1g", "relative_intensity": null, "raman_active": true, "kinetic_energy": "Cl 64%, K 29%"}, {"frequency_cm-1": 67, "symmetry": "B2g", "relative_intensity": null, "raman_active": true, "kinetic_energy": "In 46%, Cl 40%"}, {"frequency_cm-1": 69, "symmetry": "B2u (∥ b)", "relative_intensity": 0, "raman_active": false, "kinetic_energy": "K 55%, Cl 30%"}, {"frequency_cm-1": 70, "symmetry": "B3g", "relative_intensity": null, "raman_active": true, "kinetic_energy": "K 73%, Cl 19%"}, {"frequency_cm-1": 70, "symmetry": "Ag", "relative_intensity": null, "raman_active": true, "kinetic_energy": "Cl 50%, K 26%, In 19%"}, {"frequency_cm-1": 70, "symmetry": "B3u (∥ a)", "relative_intensity": 0, "raman_active": false, "kinetic_energy": "Cl 76%, K 17%"}, {"frequency_cm-1": 71, "symmetry": "B1u (∥ c)", "relative_intensity": 0, "raman_active": false, "kinetic_energy": "K 75%, Cl 21%"}, {"frequency_cm-1": 72, "symmetry": "B1g", "relative_intensity": null, "raman_active": true, "kinetic_energy": "In 43%, Cl 42%, K 15%"}, {"frequency_cm-1": 72, "symmetry": "Au", "relative_intensity": null, "raman_active": false, "kinetic_energy": "K 78%"}, {"frequency_cm-1": 75, "symmetry": "Au", "relative_intensity": null, "raman_active": false, "kinetic_energy": "K 52%, Cl 47%"}, {"frequency_cm-1": 77, "symmetry": "B1g", "relative_intensity": null, "raman_active": true, "kinetic_energy": "K 70%, Cl 23%"}, {"frequency_cm-1": 80, "symmetry": "B3g", "relative_intensity": null, "raman_active": true, "kinetic_energy": "K 61%, Cl 29%"}, {"frequency_cm-1": 80, "symmetry": "B2g", "relative_intensity": null, "raman_active": true, "kinetic_energy": "K 65%, In 17%"}, {"frequency_cm-1": 81, "symmetry": "B1u (∥ c)", "relative_intensity": 0, "raman_active": false, "kinetic_energy": "K 53%, Cl 39%"}, {"frequency_cm-1": 81, "symmetry": "B2u (∥ b)", "relative_intensity": 0, "raman_active": false, "kinetic_energy": "Cl 72%, K 26%"}, {"frequency_cm-1": 84, "symmetry": "Ag", "relative_intensity": null, "raman_active": true, "kinetic_energy": "K 67%, Cl 26%"}, {"frequency_cm-1": 88, "symmetry": "B3u (∥ a)", "relative_intensity": 0, "raman_active": false, "kinetic_energy": "Cl 53%, K 38%"}, {"frequency_cm-1": 89, "symmetry": "B2g", "relative_intensity": null, "raman_active": true, "kinetic_energy": "K 78%, Cl 21%"}, {"frequency_cm-1": 90, "symmetry": "B1u (∥ c)", "relative_intensity": 1, "raman_active": false, "kinetic_energy": "K 51%, Cl 37%"}, {"frequency_cm-1": 90, "symmetry": "B2u (∥ b)", "relative_intensity": 2, "raman_active": false, "kinetic_energy": "K 83%"}, {"frequency_cm-1": 91, "symmetry": "Ag", "relative_intensity": null, "raman_active": true, "kinetic_energy": "Cl 56%, K 41%"}, {"frequency_cm-1": 92, "symmetry": "B1g", "relative_intensity": null, "raman_active": true, "kinetic_energy": "K 84%"}, {"frequency_cm-1": 94, "symmetry": "Au", "relative_intensity": null, "raman_active": false, "kinetic_energy": "Cl 51%, K 48%"}, {"frequency_cm-1": 94, "symmetry": "B3g", "relative_intensity": null, "raman_active": true, "kinetic_energy": "K 74%, Cl 22%"}, {"frequency_cm-1": 96, "symmetry": "B3u (∥ a)", "relative_intensity": 0, "raman_active": false, "kinetic_energy": "K 63%, Cl 26%"}, {"frequency_cm-1": 100, "symmetry": "B2g", "relative_intensity": null, "raman_active": true, "kinetic_energy": "Cl 72%, K 18%"}, {"frequency_cm-1": 102, "symmetry": "B1u (∥ c)", "relative_intensity": 0, "raman_active": false, "kinetic_energy": "K 65%, Cl 32%"}, {"frequency_cm-1": 105, "symmetry": "Ag", "relative_intensity": null, "raman_active": true, "kinetic_energy": "K 42%, Cl 42%"}, {"frequency_cm-1": 108, "symmetry": "B2g", "relative_intensity": null, "raman_active": true, "kinetic_energy": "K 53%, Cl 41%"}, {"frequency_cm-1": 109, "symmetry": "B3u (∥ a)", "relative_intensity": 1, "raman_active": false, "kinetic_energy": "K 76%, Cl 20%"}, {"frequency_cm-1": 110, "symmetry": "Ag", "relative_intensity": null, "raman_active": true, "kinetic_energy": "Cl 76%"}, {"frequency_cm-1": 112, "symmetry": "B1g", "relative_intensity": null, "raman_active": true, "kinetic_energy": "Cl 91%"}, {"frequency_cm-1": 119, "symmetry": "B3u (∥ a)", "relative_intensity": 0, "raman_active": false, "kinetic_energy": "Cl 78%"}, {"frequency_cm-1": 120, "symmetry": "B3g", "relative_intensity": null, "raman_active": true, "kinetic_energy": "Cl 80%"}, {"frequency_cm-1": 123, "symmetry": "Au", "relative_intensity": null, "raman_active": false, "kinetic_energy": "Cl 86%"}, {"frequency_cm-1": 123, "symmetry": "B1u (∥ c)", "relative_intensity": 0, "raman_active": false, "kinetic_energy": "Cl 83%"}, {"frequency_cm-1": 123, "symmetry": "B2g", "relative_intensity": null, "raman_active": true, "kinetic_energy": "Cl 54%, K 29%"}, {"frequency_cm-1": 126, "symmetry": "B2u (∥ b)", "relative_intensity": 2, "raman_active": false, "kinetic_energy": "Cl 90%"}, {"frequency_cm-1": 131, "symmetry": "B2u (∥ b)", "relative_intensity": 3, "raman_active": false, "kinetic_energy": "Cl 83%"}, {"frequency_cm-1": 137, "symmetry": "B3g", "relative_intensity": null, "raman_active": true, "kinetic_energy": "Cl 72%, In 20%"}, {"frequency_cm-1": 137, "symmetry": "Ag", "relative_intensity": null, "raman_active": true, "kinetic_energy": "Cl 64%, In 23%"}, {"frequency_cm-1": 138, "symmetry": "Au", "relative_intensity": null, "raman_active": false, "kinetic_energy": "Cl 90%"}, {"frequency_cm-1": 138, "symmetry": "B3u (∥ a)", "relative_intensity": 2, "raman_active": false, "kinetic_energy": "Cl 68%, In 26%"}, {"frequency_cm-1": 140, "symmetry": "B1u (∥ c)", "relative_intensity": 0, "raman_active": false, "kinetic_energy": "Cl 84%"}, {"frequency_cm-1": 143, "symmetry": "B2u (∥ b)", "relative_intensity": 0, "raman_active": false, "kinetic_energy": "Cl 84%"}, {"frequency_cm-1": 143, "symmetry": "B2g", "relative_intensity": null, "raman_active": true, "kinetic_energy": "Cl 74%, In 16%"}, {"frequency_cm-1": 143, "symmetry": "Au", "relative_intensity": null, "raman_active": false, "kinetic_energy": "Cl 87%"}, {"frequency_cm-1": 143, "symmetry": "Ag", "relative_intensity": null, "raman_active": true, "kinetic_energy": "Cl 78%, In 17%"}, {"frequency_cm-1": 144, "symmetry": "B3u (∥ a)", "relative_intensity": 0, "raman_active": false, "kinetic_energy": "Cl 51%, In 30%"}, {"frequency_cm-1": 144, "symmetry": "B1g", "relative_intensity": null, "raman_active": true, "kinetic_energy": "Cl 93%"}, {"frequency_cm-1": 152, "symmetry": "B1u (∥ c)", "relative_intensity": 3, "raman_active": false, "kinetic_energy": "Cl 44%, In 33%, O 18%"}, {"frequency_cm-1": 153, "symmetry": "B3g", "relative_intensity": null, "raman_active": true, "kinetic_energy": "Cl 82%"}, {"frequency_cm-1": 155, "symmetry": "B1g", "relative_intensity": null, "raman_active": true, "kinetic_energy": "Cl 73%"}, {"frequency_cm-1": 155, "symmetry": "B2g", "relative_intensity": null, "raman_active": true, "kinetic_energy": "Cl 76%"}, {"frequency_cm-1": 169, "symmetry": "Ag", "relative_intensity": null, "raman_active": true, "kinetic_energy": "O 53%, Cl 38%", "motion": "shifts H₂O groups"}, {"frequency_cm-1": 169, "symmetry": "B2g", "relative_intensity": null, "raman_active": true, "kinetic_energy": "O 56%, Cl 29%", "motion": "shifts H₂O groups"}, {"frequency_cm-1": 171, "symmetry": "B1u (∥ c)", "relative_intensity": 0, "raman_active": false, "kinetic_energy": "O 48%, Cl 39%"}, {"frequency_cm-1": 171, "symmetry": "B3u (∥ a)", "relative_intensity": 0, "raman_active": false, "kinetic_energy": "O 55%, Cl 35%", "motion": "shifts H₂O groups"}, {"frequency_cm-1": 193, "symmetry": "B2u (∥ b)", "relative_intensity": 0, "raman_active": false, "kinetic_energy": "O 51%, In 25%", "motion": "shifts H₂O groups"}, {"frequency_cm-1": 195, "symmetry": "Au", "relative_intensity": null, "raman_active": false, "kinetic_energy": "O 50%, In 26%", "motion": "shifts H₂O groups"}, {"frequency_cm-1": 200, "symmetry": "Ag", "relative_intensity": null, "raman_active": true, "kinetic_energy": "Cl 91%"}, {"frequency_cm-1": 204, "symmetry": "B2g", "relative_intensity": null, "raman_active": true, "kinetic_energy": "Cl 94%"}, {"frequency_cm-1": 206, "symmetry": "B1u (∥ c)", "relative_intensity": 0, "raman_active": false, "kinetic_energy": "Cl 98%"}, {"frequency_cm-1": 208, "symmetry": "B3g", "relative_intensity": null, "raman_active": true, "kinetic_energy": "O 59%, Cl 25%", "motion": "shifts H₂O groups"}, {"frequency_cm-1": 209, "symmetry": "B1g", "relative_intensity": null, "raman_active": true, "kinetic_energy": "O 58%, Cl 26%", "motion": "shifts H₂O groups"}, {"frequency_cm-1": 217, "symmetry": "B3u (∥ a)", "relative_intensity": 0, "raman_active": false, "kinetic_energy": "Cl 96%"}, {"frequency_cm-1": 230, "symmetry": "B2g", "relative_intensity": null, "raman_active": true, "kinetic_energy": "Cl 86%"}, {"frequency_cm-1": 233, "symmetry": "Ag", "relative_intensity": null, "raman_active": true, "kinetic_energy": "Cl 90%"}, {"frequency_cm-1": 241, "symmetry": "B1u (∥ c)", "relative_intensity": 1, "raman_active": false, "kinetic_energy": "Cl 83%"}, {"frequency_cm-1": 254, "symmetry": "B3u (∥ a)", "relative_intensity": 1, "raman_active": false, "kinetic_energy": "Cl 87%"}, {"frequency_cm-1": 259, "symmetry": "B3u (∥ a)", "relative_intensity": 2, "raman_active": false, "kinetic_energy": "Cl 75%, In 24%"}, {"frequency_cm-1": 259, "symmetry": "Ag", "relative_intensity": null, "raman_active": true, "kinetic_energy": "Cl 73%, In 25%"}, {"frequency_cm-1": 265, "symmetry": "B1u (∥ c)", "relative_intensity": 3, "raman_active": false, "kinetic_energy": "Cl 73%, In 25%"}, {"frequency_cm-1": 267, "symmetry": "B2g", "relative_intensity": null, "raman_active": true, "kinetic_energy": "Cl 73%, In 24%"}, {"frequency_cm-1": 271, "symmetry": "B1g", "relative_intensity": null, "raman_active": true, "kinetic_energy": "Cl 75%, In 25%"}, {"frequency_cm-1": 271, "symmetry": "B3g", "relative_intensity": null, "raman_active": true, "kinetic_energy": "Cl 75%, In 24%"}, {"frequency_cm-1": 274, "symmetry": "B2u (∥ b)", "relative_intensity": 8, "raman_active": false, "kinetic_energy": "Cl 75%, In 17%"}, {"frequency_cm-1": 274, "symmetry": "Au", "relative_intensity": null, "raman_active": false, "kinetic_energy": "Cl 75%, In 17%"}, {"frequency_cm-1": 282, "symmetry": "Ag", "relative_intensity": null, "raman_active": true, "kinetic_energy": "Cl 88%"}, {"frequency_cm-1": 284, "symmetry": "B3u (∥ a)", "relative_intensity": 0, "raman_active": false, "kinetic_energy": "Cl 94%"}, {"frequency_cm-1": 285, "symmetry": "B1u (∥ c)", "relative_intensity": 0, "raman_active": false, "kinetic_energy": "Cl 94%"}, {"frequency_cm-1": 287, "symmetry": "B2g", "relative_intensity": null, "raman_active": true, "kinetic_energy": "Cl 88%"}, {"frequency_cm-1": 405, "symmetry": "B3u (∥ a)", "relative_intensity": 0, "raman_active": false, "kinetic_energy": "O 80%", "motion": "shifts H₂O groups"}, {"frequency_cm-1": 410, "symmetry": "B1u (∥ c)", "relative_intensity": 0, "raman_active": false, "kinetic_energy": "O 76%", "motion": "shifts H₂O groups"}, {"frequency_cm-1": 412, "symmetry": "Ag", "relative_intensity": null, "raman_active": true, "kinetic_energy": "O 78%", "motion": "shifts H₂O groups"}, {"frequency_cm-1": 417, "symmetry": "B2g", "relative_intensity": null, "raman_active": true, "kinetic_energy": "O 74%", "motion": "shifts H₂O groups"}, {"frequency_cm-1": 458, "symmetry": "B3g", "relative_intensity": null, "raman_active": true, "kinetic_energy": "H 99%", "motion": "turns H₂O groups"}, {"frequency_cm-1": 458, "symmetry": "B1g", "relative_intensity": null, "raman_active": true, "kinetic_energy": "H 99%", "motion": "turns H₂O groups"}, {"frequency_cm-1": 465, "symmetry": "B2u (∥ b)", "relative_intensity": 0, "raman_active": false, "kinetic_energy": "H 98%", "motion": "turns H₂O groups"}, {"frequency_cm-1": 465, "symmetry": "Au", "relative_intensity": null, "raman_active": false, "kinetic_energy": "H 98%", "motion": "turns H₂O groups"}, {"frequency_cm-1": 541, "symmetry": "Ag", "relative_intensity": null, "raman_active": true, "kinetic_energy": "H 93%", "motion": "turns H₂O groups"}, {"frequency_cm-1": 546, "symmetry": "B2g", "relative_intensity": null, "raman_active": true, "kinetic_energy": "H 93%", "motion": "turns H₂O groups"}, {"frequency_cm-1": 548, "symmetry": "B3u (∥ a)", "relative_intensity": 8, "raman_active": false, "kinetic_energy": "H 93%", "motion": "turns H₂O groups"}, {"frequency_cm-1": 559, "symmetry": "B1u (∥ c)", "relative_intensity": 2, "raman_active": false, "kinetic_energy": "H 92%", "motion": "turns H₂O groups"}, {"frequency_cm-1": 674, "symmetry": "Au", "relative_intensity": null, "raman_active": false, "kinetic_energy": "H 92%", "motion": "turns H₂O groups"}, {"frequency_cm-1": 674, "symmetry": "B2u (∥ b)", "relative_intensity": 0, "raman_active": false, "kinetic_energy": "H 92%", "motion": "turns H₂O groups"}, {"frequency_cm-1": 675, "symmetry": "B3g", "relative_intensity": null, "raman_active": true, "kinetic_energy": "H 93%", "motion": "turns H₂O groups"}, {"frequency_cm-1": 675, "symmetry": "B1g", "relative_intensity": null, "raman_active": true, "kinetic_energy": "H 93%", "motion": "turns H₂O groups"}, {"frequency_cm-1": 1615, "symmetry": "B3u (∥ a)", "relative_intensity": 2, "raman_active": false, "kinetic_energy": "H 93%", "motion": "bends H₂O groups"}, {"frequency_cm-1": 1616, "symmetry": "B1u (∥ c)", "relative_intensity": 3, "raman_active": false, "kinetic_energy": "H 93%", "motion": "bends H₂O groups"}, {"frequency_cm-1": 1622, "symmetry": "B2g", "relative_intensity": null, "raman_active": true, "kinetic_energy": "H 93%", "motion": "bends H₂O groups"}, {"frequency_cm-1": 1622, "symmetry": "Ag", "relative_intensity": null, "raman_active": true, "kinetic_energy": "H 93%", "motion": "bends H₂O groups"}, {"frequency_cm-1": 3430, "symmetry": "Ag", "relative_intensity": null, "raman_active": true, "kinetic_energy": "H 96%", "motion": "stretches O–H symmetrically"}, {"frequency_cm-1": 3431, "symmetry": "B2g", "relative_intensity": null, "raman_active": true, "kinetic_energy": "H 96%", "motion": "stretches O–H symmetrically"}, {"frequency_cm-1": 3450, "symmetry": "B3u (∥ a)", "relative_intensity": 19, "raman_active": false, "kinetic_energy": "H 96%", "motion": "stretches O–H symmetrically"}, {"frequency_cm-1": 3453, "symmetry": "B1u (∥ c)", "relative_intensity": 36, "raman_active": false, "kinetic_energy": "H 96%", "motion": "stretches O–H symmetrically"}, {"frequency_cm-1": 3468, "symmetry": "B2u (∥ b)", "relative_intensity": 100, "raman_active": false, "kinetic_energy": "H 92%", "motion": "stretches O–H antisymmetrically"}, {"frequency_cm-1": 3468, "symmetry": "Au", "relative_intensity": null, "raman_active": false, "kinetic_energy": "H 92%", "motion": "stretches O–H antisymmetrically"}, {"frequency_cm-1": 3473, "symmetry": "B3g", "relative_intensity": null, "raman_active": true, "kinetic_energy": "H 92%", "motion": "stretches O–H antisymmetrically"}, {"frequency_cm-1": 3474, "symmetry": "B1g", "relative_intensity": null, "raman_active": true, "kinetic_energy": "H 92%", "motion": "stretches O–H antisymmetrically"}]}, "ground_state": {"method": "r²SCAN", "program": "dft", "energy_above_hull_meV_per_atom": 0, "magnetic_order": "none"}, "notes_on_the_results": {"notes": ["The Born charges, as means over directions and each element's atoms, are 1.20 for K, 3.02 for In, −1.34 for O, 0.68 for H and −1.09 for Cl. A line's dipole needn't follow from the mean Born charges, since their principal values run from −1.62 to −0.83 for O, from 0.23 to 1.44 for H and from −1.74 to −0.78 for Cl.", "The lowest vibration at Γ, at 12i cm⁻¹, is too near zero to tell whether the crystal would distort."]}, "run_times": {"this_property": ["r²SCAN DFPT Γ-point phonons, permittivity and Born charges with their ground state (44 atoms, 12 k-points, further k-points of its own for the field's response): 4.0 min on 16 vCPUs (Intel Xeon)."]}}